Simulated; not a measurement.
{"formula": "ScCuZn", "space_group": "Amm2", "property": "orbital make-up of the electronic states", "method": {"name": "r²SCAN, with Löwdin's projections of the states", "program": "our DFT code", "known_error": "In our tests on 61 crystals, our DFT code and VASP agreed within 0.05 eV on a centre and 1 point on a share nine times in ten, but another choice of orbitals often changes a share by 10 to 60% of itself, and typically moves a centre by 0.1 eV, or by 0.3 for an early metal's d and 0.7 for a metal's p."}, "notes": ["Our DFT code projects the states on free atoms' orbitals, made orthogonal by Löwdin's method, and our own script averages over energy, so counts and shares are approximate.", "A shell's centre is the mean energy of the middle 80% of its filled states, over all its element's atoms, and its marks are the means around their 10% and 90% points. Its count includes its share of the bonds, so a formally empty shell has one too.", "In our tests against measurement (in arXiv:1505.05245 and arXiv:2007.11150), r²SCAN put the d states of Zn and Cd 1.6 to 3.2 eV too high.", "Energies are from the Fermi level, and states are counted down to −12 eV, or −17 for Sc 3d and Zn 3d. A shell may have gaps between its marks, so its centre is a mean and needn't be a level. Weight in a distant band can pull a mark far out, and the centre too.", "Densities of states are of both spins, and are converged to about 5%, except beside narrow peaks and in dips. Those at the Fermi level are averaged over about 0.1 eV, so beside a steep edge they take in its tail.", "The rest of the states lies in shells that aren't named, such as most elements' outer s, or in no orbital, as between the atoms. Most metals' empty p shells aren't projected on, so their neighbours' counts and shares take in part of that weight.", "The d shell of Sc is wide enough to take in part of the neighbours' states, so its weight in the filled states and at the Fermi level can be too high."], "values": {"filled_shells": {"Sc 3d": {"electrons_per_atom": 2.0, "centre_eV": -1.72, "lower_mark_eV": -5.0, "upper_mark_eV": -0.2}, "Cu 3d": {"electrons_per_atom": 9.7, "centre_eV": -3.27, "lower_mark_eV": -4.1, "upper_mark_eV": -2.4}, "Zn 3d": {"electrons_per_atom": 9.9, "centre_eV": -7.4, "lower_mark_eV": -7.9, "upper_mark_eV": -7.0}}, "states_at_the_fermi_level_per_eV_per_atom": 0.61, "mean_states_per_eV_per_atom_in_ranges_from_the_fermi_level": {"−1.5 to 0 eV": 0.55, "−0.3 to 0 eV": 0.61, "0 to 0.3 eV": 0.63, "0 to 1.5 eV": 0.79}, "shares_at_the_fermi_level_percent": {"Sc 3d": 58, "Cu 3d": 6, "Zn 3d": 1, "the rest": 36}, "states_at_the_fermi_level_per_eV_per_atom_of_its_element": {"Sc 3d": 1.06, "Cu 3d": 0.11, "Zn 3d": 0.014}}, "structure": {"cell": {"a": 8.269, "b": 5.116, "c": 8.825}, "sites": [["Sc", "4c", 0.186, 0, 0], ["Sc", "4c", 0.2992, 0, 0.3317], ["Cu", "4c", 0.2507, 0, 0.6675], ["Cu", "4d", 0, 0.2498, 0.2545], ["Zn", "2a", 0, 0, 0.5051], ["Zn", "2b", 0.5, 0, 0.8344], ["Zn", "4e", 0.5, 0.2483, 0.0821]], "relaxed_in": "r²SCAN", "starting_structure": "a calculated one from the Materials Project"}, "ground_state": {"method": "r²SCAN", "program": "our DFT code", "energy_above_hull_meV_per_atom": 12, "magnetic_order": "none"}, "notes_on_the_results": {"notes": ["Within 1.5 eV of the Fermi level the density of states, per eV and atom and averaged over about 0.1 eV, is highest (1.38) at +0.70 eV. It stays above half of that from +0.23 to +1.03 eV. Within 1.5 eV of the Fermi level it is lowest (0.36) at the upper end of that range.", "The remaining notes are on the crystal's structure and ground state.", "The crystal lies 12 meV per atom above another structure of this formula, one from OQMD in space group P-62m."]}, "run_times": {"this_property": ["Our DFT code, r²SCAN single point with density of states (12 atoms, 320 k-points, 1,800-point k-mesh for the density of states): 61 s on 16 vCPUs (AMD EPYC)."]}}